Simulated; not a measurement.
{"material": "amorphous Al₀.₇La₀.₃O₁.₅ on 4H-SiC", "family": "amorphous insulators on GaN and silicon carbide", "design": {"channel": "4H-SiC", "host": "Al", "guest": "La", "share": 0.3, "nitrogen": 0}, "what": "one periodic stack of amorphous Al₀.₇La₀.₃O₁.₅ and 4H-SiC(0001), with two interfaces", "formula": "Al28La12C120H24O72Si120", "method": "Quenched from the melt with the learned potential PET-MAD, and partly relaxed in r²SCAN with the channel's inner planes held. The barriers use this stack's line-up, HSE06 edges for the channel, and dielectric-dependent PBE0 edges for the vibrating glass. The channel is two mirrored halves, whose backs are capped with hydrogen and face each other across a gap.", "check_against_measurements": {"summary": "Barriers for holes were compared with 18 photoemission values from three groups, mostly of simple oxides on GaN. A change of insulator within one group's values was 0.63 eV off, against 1.03 eV for predicting no change, but among the metal oxides alone it was hardly better than predicting no change. Barriers for electrons failed the same check (1.6 eV off, no better than no change), and oxynitrides, the interface's own dipole and the other properties are unchecked.", "properties": {"barrier for holes": {"bar": "missed, with an error in a change of 0.63 eV, where 0.5 was allowed and predicting no change gives 1.03", "least_change_taken_as_resolved": "0.65 eV"}}, "failed": {"barrier for electrons": "an error in a change of 1.63 eV, against a bar of 0.50 and 1.60 for predicting no change"}}, "known_limit": "Against 12 measured cases on GaN and SiC, ten of this method's conduction edges were within about 0.8 eV, as often high as low. MgO's was about 3 eV too low, and that of an oxide of Al and Ti 1.5 eV too high. So a change in the barrier for electrons between insulators was no better than predicting none.", "caveats": ["By our own rule, a cell is partly crystallised if its cations' strongest Bragg peak is over half a perfect crystal's. Glassy ones have 0.15 to 0.4 of it, and some lie between.", "The hybrid's gaps of these glasses can miss those of real films by about 2 eV either way. Silica's is 9.9 eV against a measured 8.9 (Afanas'ev and Stesmans, 2000), and MgO's barriers on GaN are 2.3 eV for holes and 0.1 for electrons, against a measured 1.2 and 2.8 (Supardan and colleagues, 2019)."], "against_photoemission": "This very pair wasn't compared. In the check's Al₂O₃ on 4H-SiC, the insulator's conduction edge over the channel's valence edge is 0.82 eV below one group's measured value, and the barrier for holes is 0.71 eV above one group's measured value. This design may miss by another amount.", "quench_ps": 13.8, "partly_crystallised": false, "strongest_bragg_peak_of_the_cations": 0.199, "barriers_ev": {"electrons": 0.986, "holes": 2.362}, "r2scan_gap_at_one_k_point_ev": 2.625, "largest_force_left_ev_angstrom": 0.083, "structure_from_learned_potential": {"lattice_angstrom": [[9.228, 5.328, 0.0], [-9.228, 5.328, 0.0], [0.0, 0.0, 45.158]], "sites_fractional": [["Si", 0.001, 0.504, 0.6069], ["Si", 0.1676, 0.8367, 0.6062], ["Si", 0.9982, 0.0012, 0.6061], ["Si", 0.1572, 0.3258, 0.6072], ["Si", 0.3327, 0.6699, 0.6084], ["Si", 0.3332, 0.1678, 0.6054], ["Si", 0.499, 0.5018, 0.6073], ["Si", 0.6663, 0.8344, 0.6054], ["Si", 0.4955, 0.0064, 0.6065], ["Si", 0.6696, 0.3446, 0.6101], ["Si", 0.8317, 0.6693, 0.6068], ["Si", 0.8303, 0.1685, 0.6079], ["C", 0.1675, 0.6696, 0.593], ["C", 0.3303, 0.001, 0.5914], ["C", 0.1651, 0.166, 0.5922], ["C", 0.329, 0.4991, 0.595], ["C", 0.4988, 0.8368, 0.5938], ["C", 0.5014, 0.3366, 0.5935], ["C", 0.6649, 0.6668, 0.5922], ["C", 0.8324, 0.0035, 0.5925], ["C", 0.6661, 0.1734, 0.5948], ["C", 0.8345, 0.5042, 0.5936], ["C", 0.9992, 0.8345, 0.5934], ["C", 0.9964, 0.3347, 0.5933], ["Si", 0.1669, 0.6671, 0.5511], ["Si", 0.3326, 0.9998, 0.5504], ["Si", 0.1663, 0.1665, 0.5508], ["Si", 0.3324, 0.4998, 0.5519], ["Si", 0.4995, 0.8338, 0.5514], ["Si", 0.5009, 0.3341, 0.5515], ["Si", 0.6662, 0.6662, 0.5508], ["Si", 0.8333, 0.0011, 0.551], ["Si", 0.6669, 0.1685, 0.5519], ["Si", 0.8331, 0.5003, 0.5514], ["Si", 0.9998, 0.8334, 0.5511], ["Si", 0.9991, 0.3334, 0.5513], ["C", 0.1667, 0.5, 0.5373], ["C", 0.3333, 0.8333, 0.5373], ["C", 0.1667, 1.0, 0.5373], ["C", 0.3333, 0.3333, 0.5373], ["C", 0.5, 0.6667, 0.5373], ["C", 0.5, 0.1667, 0.5373], ["C", 0.6667, 0.5, 0.5373], ["C", 0.8333, 0.8333, 0.5373], ["C", 0.6667, 1.0, 0.5373], ["C", 0.8333, 0.3333, 0.5373], ["C", 0.0, 0.6667, 0.5373], ["C", 0.0, 0.1667, 0.5373], ["Si", 0.1667, 0.5, 0.4953], ["Si", 0.3333, 0.8333, 0.4953], ["Si", 0.1667, 1.0, 0.4953], ["Si", 0.3333, 0.3333, 0.4953], ["Si", 0.5, 0.6667, 0.4953], ["Si", 0.5, 0.1667, 0.4953], ["Si", 0.6667, 0.5, 0.4953], ["Si", 0.8333, 0.8333, 0.4953], ["Si", 0.6667, 1.0, 0.4953], ["Si", 0.8333, 0.3333, 0.4953], ["Si", 0.0, 0.6667, 0.4953], ["Si", 0.0, 0.1667, 0.4953], ["C", 0.1667, 0.6667, 0.4814], ["C", 0.3333, 0.0, 0.4814], ["C", 0.1667, 0.1667, 0.4814], ["C", 0.3333, 0.5, 0.4814], ["C", 0.5, 0.8333, 0.4814], ["C", 0.5, 0.3333, 0.4814], ["C", 0.6667, 0.6667, 0.4814], ["C", 0.8333, 0.0, 0.4814], ["C", 0.6667, 0.1667, 0.4814], ["C", 0.8333, 0.5, 0.4814], ["C", 0.0, 0.8333, 0.4814], ["C", 0.0, 0.3333, 0.4814], ["Si", 0.1667, 0.6667, 0.4396], ["Si", 0.3333, 0.0, 0.4396], ["Si", 0.1667, 0.1667, 0.4396], ["Si", 0.3333, 0.5, 0.4396], ["Si", 0.5, 0.8333, 0.4396], ["Si", 0.5, 0.3333, 0.4396], ["Si", 0.6667, 0.6667, 0.4396], ["Si", 0.8333, 0.0, 0.4396], ["Si", 0.6667, 0.1667, 0.4396], ["Si", 0.8333, 0.5, 0.4396], ["Si", 0.0, 0.8333, 0.4396], ["Si", 0.0, 0.3333, 0.4396], ["C", 1.0, 0.5, 0.4258], ["C", 0.1667, 0.8333, 0.4258], ["C", 0.0, 0.0, 0.4258], ["C", 0.1667, 0.3333, 0.4258], ["C", 0.3333, 0.6667, 0.4258], ["C", 0.3333, 0.1667, 0.4258], ["C", 0.5, 0.5, 0.4258], ["C", 0.6667, 0.8333, 0.4258], ["C", 0.5, 1.0, 0.4258], ["C", 0.6667, 0.3333, 0.4258], ["C", 0.8333, 0.6667, 0.4258], ["C", 0.8333, 0.1667, 0.4258], ["Si", 1.0, 0.5, 0.3838], ["Si", 0.1667, 0.8333, 0.3838], ["Si", 0.0, 0.0, 0.3838], ["Si", 0.1667, 0.3333, 0.3838], ["Si", 0.3333, 0.6667, 0.3838], ["Si", 0.3333, 0.1667, 0.3838], ["Si", 0.5, 0.5, 0.3838], ["Si", 0.6667, 0.8333, 0.3838], ["Si", 0.5, 1.0, 0.3838], ["Si", 0.6667, 0.3333, 0.3838], ["Si", 0.8333, 0.6667, 0.3838], ["Si", 0.8333, 0.1667, 0.3838], ["C", 0.1667, 0.6667, 0.3699], ["C", 0.3333, 0.0, 0.3699], ["C", 0.1667, 0.1667, 0.3699], ["C", 0.3333, 0.5, 0.3699], ["C", 0.5, 0.8333, 0.3699], ["C", 0.5, 0.3333, 0.3699], ["C", 0.6667, 0.6667, 0.3699], ["C", 0.8333, 0.0, 0.3699], ["C", 0.6667, 0.1667, 0.3699], ["C", 0.8333, 0.5, 0.3699], ["C", 0.0, 0.8333, 0.3699], ["C", 0.0, 0.3333, 0.3699], ["H", 0.1667, 0.6667, 0.3462], ["H", 0.3333, 0.0, 0.3462], ["H", 0.1667, 0.1667, 0.3462], ["H", 0.3333, 0.5, 0.3462], ["H", 0.5, 0.8333, 0.3462], ["H", 0.5, 0.3333, 0.3462], ["H", 0.6667, 0.6667, 0.3462], ["H", 0.8333, 0.0, 0.3462], ["H", 0.6667, 0.1667, 0.3462], ["H", 0.8333, 0.5, 0.3462], ["H", 0.0, 0.8333, 0.3462], ["H", 0.0, 0.3333, 0.3462], ["Si", 0.9993, 0.504, 0.9989], ["Si", 0.169, 0.8387, 0.0012], ["Si", 0.0007, 0.0008, 0.998], ["Si", 0.1683, 0.3379, 0.9975], ["Si", 0.3336, 0.6718, 0.0003], ["Si", 0.3352, 0.1703, 0.0006], ["Si", 0.5041, 0.4995, 0.0014], ["Si", 0.6628, 0.8294, 0.9996], ["Si", 0.5023, 0.0026, 0.0027], ["Si", 0.667, 0.3343, 0.0032], ["Si", 0.833, 0.6658, 0.9986], ["Si", 0.8322, 0.1675, 0.0008], ["C", 0.1661, 0.6686, 0.0137], ["C", 0.3357, 0.004, 0.0148], ["C", 0.1665, 0.1693, 0.0125], ["C", 0.3354, 0.5037, 0.0125], ["C", 0.5001, 0.8348, 0.0146], ["C", 0.5, 0.3333, 0.0157], ["C", 0.6689, 0.6677, 0.014], ["C", 0.8326, 0.9993, 0.0126], ["C", 0.6678, 0.1675, 0.0154], ["C", 0.8345, 0.5019, 0.0142], ["C", 0.9997, 0.8346, 0.013], ["C", 0.0009, 0.3362, 0.0126], ["Si", 0.1662, 0.6666, 0.0558], ["Si", 0.3336, 0.0009, 0.0564], ["Si", 0.1662, 0.1672, 0.0551], ["Si", 0.3333, 0.5005, 0.0553], ["Si", 0.5, 0.8332, 0.0563], ["Si", 0.4997, 0.3333, 0.0567], ["Si", 0.6675, 0.6671, 0.0557], ["Si", 0.8335, 0.9996, 0.0552], ["Si", 0.6669, 0.1666, 0.0568], ["Si", 0.834, 0.5009, 0.0559], ["Si", 0.9995, 0.8335, 0.0553], ["Si", 0.0005, 0.334, 0.0552], ["C", 0.1667, 0.5, 0.0696], ["C", 0.3333, 0.8333, 0.0696], ["C", 0.1667, 1.0, 0.0696], ["C", 0.3333, 0.3333, 0.0696], ["C", 0.5, 0.6667, 0.0696], ["C", 0.5, 0.1667, 0.0696], ["C", 0.6667, 0.5, 0.0696], ["C", 0.8333, 0.8333, 0.0696], ["C", 0.6667, 1.0, 0.0696], ["C", 0.8333, 0.3333, 0.0696], ["C", 0.0, 0.6667, 0.0696], ["C", 0.0, 0.1667, 0.0696], ["Si", 0.1667, 0.5, 0.1115], ["Si", 0.3333, 0.8333, 0.1115], ["Si", 0.1667, 1.0, 0.1115], ["Si", 0.3333, 0.3333, 0.1115], ["Si", 0.5, 0.6667, 0.1115], ["Si", 0.5, 0.1667, 0.1115], ["Si", 0.6667, 0.5, 0.1115], ["Si", 0.8333, 0.8333, 0.1115], ["Si", 0.6667, 1.0, 0.1115], ["Si", 0.8333, 0.3333, 0.1115], ["Si", 0.0, 0.6667, 0.1115], ["Si", 0.0, 0.1667, 0.1115], ["C", 0.1667, 0.6667, 0.1255], ["C", 0.3333, 0.0, 0.1255], ["C", 0.1667, 0.1667, 0.1255], ["C", 0.3333, 0.5, 0.1255], ["C", 0.5, 0.8333, 0.1255], ["C", 0.5, 0.3333, 0.1255], ["C", 0.6667, 0.6667, 0.1255], ["C", 0.8333, 0.0, 0.1255], ["C", 0.6667, 0.1667, 0.1255], ["C", 0.8333, 0.5, 0.1255], ["C", 0.0, 0.8333, 0.1255], ["C", 0.0, 0.3333, 0.1255], ["Si", 0.1667, 0.6667, 0.1673], ["Si", 0.3333, 0.0, 0.1673], ["Si", 0.1667, 0.1667, 0.1673], ["Si", 0.3333, 0.5, 0.1673], ["Si", 0.5, 0.8333, 0.1673], ["Si", 0.5, 0.3333, 0.1673], ["Si", 0.6667, 0.6667, 0.1673], ["Si", 0.8333, 0.0, 0.1673], ["Si", 0.6667, 0.1667, 0.1673], ["Si", 0.8333, 0.5, 0.1673], ["Si", 0.0, 0.8333, 0.1673], ["Si", 0.0, 0.3333, 0.1673], ["C", 1.0, 0.5, 0.1811], ["C", 0.1667, 0.8333, 0.1811], ["C", 0.0, 0.0, 0.1811], ["C", 0.1667, 0.3333, 0.1811], ["C", 0.3333, 0.6667, 0.1811], ["C", 0.3333, 0.1667, 0.1811], ["C", 0.5, 0.5, 0.1811], ["C", 0.6667, 0.8333, 0.1811], ["C", 0.5, 1.0, 0.1811], ["C", 0.6667, 0.3333, 0.1811], ["C", 0.8333, 0.6667, 0.1811], ["C", 0.8333, 0.1667, 0.1811], ["Si", 1.0, 0.5, 0.223], ["Si", 0.1667, 0.8333, 0.223], ["Si", 0.0, 0.0, 0.223], ["Si", 0.1667, 0.3333, 0.223], ["Si", 0.3333, 0.6667, 0.223], ["Si", 0.3333, 0.1667, 0.223], ["Si", 0.5, 0.5, 0.223], ["Si", 0.6667, 0.8333, 0.223], ["Si", 0.5, 1.0, 0.223], ["Si", 0.6667, 0.3333, 0.223], ["Si", 0.8333, 0.6667, 0.223], ["Si", 0.8333, 0.1667, 0.223], ["C", 0.1667, 0.6667, 0.237], ["C", 0.3333, 0.0, 0.237], ["C", 0.1667, 0.1667, 0.237], ["C", 0.3333, 0.5, 0.237], ["C", 0.5, 0.8333, 0.237], ["C", 0.5, 0.3333, 0.237], ["C", 0.6667, 0.6667, 0.237], ["C", 0.8333, 0.0, 0.237], ["C", 0.6667, 0.1667, 0.237], ["C", 0.8333, 0.5, 0.237], ["C", 0.0, 0.8333, 0.237], ["C", 0.0, 0.3333, 0.237], ["H", 0.1667, 0.6667, 0.2607], ["H", 0.3333, 0.0, 0.2607], ["H", 0.1667, 0.1667, 0.2607], ["H", 0.3333, 0.5, 0.2607], ["H", 0.5, 0.8333, 0.2607], ["H", 0.5, 0.3333, 0.2607], ["H", 0.6667, 0.6667, 0.2607], ["H", 0.8333, 0.0, 0.2607], ["H", 0.6667, 0.1667, 0.2607], ["H", 0.8333, 0.5, 0.2607], ["H", 0.0, 0.8333, 0.2607], ["H", 0.0, 0.3333, 0.2607], ["Al", 0.4215, 0.604, 0.7648], ["O", 0.8212, 0.6776, 0.6436], ["O", 0.283, 0.2025, 0.8745], ["O", 0.3314, 0.1561, 0.6411], ["O", 0.5451, 0.2121, 0.9209], ["Al", 0.6594, 0.4115, 0.8362], ["Al", 0.165, 0.7317, 0.8946], ["O", 0.1954, 0.8596, 0.9653], ["O", 0.5643, 0.0826, 0.7587], ["O", 0.6542, 0.7529, 0.8999], ["O", 0.447, 0.3895, 0.9151], ["O", 0.03, 0.8282, 0.8104], ["Al", 0.9461, 0.9227, 0.8257], ["O", 0.4869, 0.7614, 0.7874], ["O", 0.7094, 0.1528, 0.7059], ["La", 0.0108, 0.3452, 0.9247], ["La", 0.2913, 0.0083, 0.7334], ["O", 0.3551, 0.4624, 0.7923], ["O", 0.3742, 0.0379, 0.8204], ["O", 0.6519, 0.5054, 0.8717], ["O", 0.2002, 0.5867, 0.9008], ["O", 0.4756, 0.3927, 0.8335], ["La", 0.8025, 0.9563, 0.9272], ["La", 0.2926, 0.8014, 0.8073], ["O", 0.3877, 0.5108, 0.8711], ["Al", 0.3176, 0.0091, 0.6642], ["O", 0.633, 0.2798, 0.8059], ["O", 0.4266, 0.2383, 0.7597], ["O", 0.3181, 0.8795, 0.9119], ["O", 0.3244, 0.6786, 0.6449], ["O", 0.9818, 0.9921, 0.6426], ["Al", 0.4437, 0.3778, 0.8756], ["Al", 0.6937, 0.2806, 0.8959], ["Al", 0.9637, 0.1395, 0.6657], ["O", 0.7182, 0.6928, 0.69], ["Al", 0.6892, 0.6868, 0.8673], ["O", 0.6879, 0.3825, 0.6463], ["Al", 0.6309, 0.8541, 0.812], ["O", 0.8392, 0.4377, 0.9126], ["O", 0.1688, 0.3521, 0.9615], ["Al", 0.9131, 0.5906, 0.9373], ["O", 0.7439, 0.1548, 0.912], ["Al", 0.5118, 0.4111, 0.7346], ["O", 0.023, 0.0923, 0.9033], ["O", 0.1154, 0.6363, 0.6961], ["Al", 0.4224, 0.5442, 0.8279], ["O", 0.643, 0.8115, 0.9637], ["O", 0.098, 0.0914, 0.7688], ["Al", 0.909, 0.9818, 0.7658], ["Al", 0.1693, 0.6751, 0.66], ["Al", 0.8216, 0.837, 0.6628], ["O", 0.5054, 0.0032, 0.9646], ["Al", 0.5964, 0.2546, 0.7679], ["O", 0.1588, 0.7688, 0.758], ["Al", 0.6887, 0.0529, 0.7386], ["O", 0.0585, 0.0989, 0.8359], ["O", 0.6852, 0.4246, 0.7503], ["O", 0.9954, 0.5147, 0.9623], ["O", 0.5591, 0.4066, 0.6965], ["O", 0.6543, 0.318, 0.9668], ["Al", 0.1457, 0.6296, 0.7338], ["O", 0.5131, 0.4816, 0.9657], ["Al", 0.9645, 0.7042, 0.8409], ["La", 0.1877, 0.0283, 0.9243], ["Al", 0.1099, 0.1828, 0.8702], ["O", 0.6736, 0.8294, 0.6413], ["Al", 0.2228, 0.5138, 0.8672], ["O", 0.0329, 0.2757, 0.6951], ["La", 0.8687, 0.3728, 0.6888], ["O", 0.2832, 0.6018, 0.8334], ["O", 0.8138, 0.9143, 0.8013], ["O", 0.8751, 0.7966, 0.8564], ["La", 0.5867, 0.9381, 0.6773], ["O", 0.087, 0.3349, 0.8727], ["O", 0.3382, 0.6975, 0.9635], ["O", 0.3698, 0.9305, 0.694], ["O", 0.1273, 0.2865, 0.6425], ["O", 0.6353, 0.2538, 0.8592], ["O", 0.8098, 0.166, 0.9644], ["O", 0.3227, 0.3616, 0.7275], ["La", 0.3095, 0.3185, 0.6779], ["O", 0.8316, 0.1665, 0.6448], ["La", 0.1006, 0.3131, 0.7449], ["O", 0.1794, 0.8383, 0.6438], ["Al", 0.3413, 0.8531, 0.9487], ["O", 0.4761, 0.0164, 0.642], ["O", 0.8549, 0.1053, 0.7556], ["Al", 0.5051, 0.3267, 0.9451], ["O", 0.2705, 0.5839, 0.7462], ["O", 0.6184, 0.869, 0.7272], ["O", 0.0286, 0.7386, 0.915], ["O", 0.5069, 0.5026, 0.6437], ["O", 0.5941, 0.9788, 0.8285], ["Al", 0.6521, 0.1646, 0.9461], ["Al", 0.6951, 0.7557, 0.725], ["O", 0.8459, 0.9799, 0.6866], ["La", 0.4481, 0.5987, 0.9278], ["O", 0.598, 0.7022, 0.8352], ["Al", 0.6558, 0.5246, 0.6661], ["O", 0.8324, 0.5479, 0.8234], ["O", 0.975, 0.4769, 0.7429], ["O", 0.3488, 0.18, 0.964], ["O", 0.1205, 0.7229, 0.8571], ["O", 0.8545, 0.8172, 0.747], ["O", 0.2374, 0.0774, 0.6918], ["Al", 0.5613, 0.1213, 0.829], ["O", 0.0017, 0.9983, 0.9617], ["La", 0.2869, 0.1961, 0.805], ["La", 0.8894, 0.6246, 0.7684], ["O", 0.5642, 0.5982, 0.7454], ["O", 0.0158, 0.521, 0.6434], ["O", 0.8316, 0.6531, 0.9626]]}, "structure_after_r2scan": {"lattice_angstrom": [[9.228, 5.328, 0.0], [-9.228, 5.328, 0.0], [0.0, 0.0, 45.158]], "sites_fractional": [["Si", 0.001, 0.5019, 0.6069], ["Si", 0.1669, 0.8336, 0.6059], ["Si", 0.9984, 0.9988, 0.6057], ["Si", 0.1581, 0.3241, 0.6072], ["Si", 0.3327, 0.6677, 0.6083], ["Si", 0.3337, 0.1654, 0.6053], ["Si", 0.4991, 0.4994, 0.6071], ["Si", 0.6664, 0.8321, 0.6054], ["Si", 0.4962, 0.0038, 0.6067], ["Si", 0.67, 0.3415, 0.6096], ["Si", 0.8317, 0.6669, 0.6063], ["Si", 0.8312, 0.1665, 0.608], ["C", 0.1674, 0.6674, 0.5928], ["C", 0.3307, 0.9986, 0.5915], ["C", 0.1658, 0.1642, 0.5922], ["C", 0.3295, 0.4975, 0.595], ["C", 0.4992, 0.8348, 0.5938], ["C", 0.5013, 0.3344, 0.5933], ["C", 0.6647, 0.665, 0.5921], ["C", 0.8325, 0.0014, 0.5925], ["C", 0.6665, 0.1707, 0.5948], ["C", 0.8348, 0.5021, 0.5933], ["C", 0.9995, 0.8325, 0.5931], ["C", 0.9969, 0.333, 0.5934], ["Si", 0.1669, 0.6668, 0.5512], ["Si", 0.3327, 0.9994, 0.5505], ["Si", 0.1664, 0.1661, 0.5508], ["Si", 0.3324, 0.4994, 0.552], ["Si", 0.4995, 0.8335, 0.5515], ["Si", 0.5009, 0.3337, 0.5515], ["Si", 0.6661, 0.6658, 0.5508], ["Si", 0.8332, 0.0008, 0.551], ["Si", 0.667, 0.168, 0.552], ["Si", 0.8333, 0.5, 0.5514], ["Si", 1.0, 0.833, 0.551], ["Si", 0.9991, 0.3331, 0.5515], ["C", 0.1667, 0.5, 0.5373], ["C", 0.3333, 0.8333, 0.5373], ["C", 0.1667, 1.0, 0.5373], ["C", 0.3333, 0.3333, 0.5373], ["C", 0.5, 0.6667, 0.5373], ["C", 0.5, 0.1667, 0.5373], ["C", 0.6667, 0.5, 0.5373], ["C", 0.8333, 0.8333, 0.5373], ["C", 0.6667, 1.0, 0.5373], ["C", 0.8333, 0.3333, 0.5373], ["C", 0.0, 0.6667, 0.5373], ["C", 0.0, 0.1667, 0.5373], ["Si", 0.1667, 0.5, 0.4953], ["Si", 0.3333, 0.8333, 0.4953], ["Si", 0.1667, 1.0, 0.4953], ["Si", 0.3333, 0.3333, 0.4953], ["Si", 0.5, 0.6667, 0.4953], ["Si", 0.5, 0.1667, 0.4953], ["Si", 0.6667, 0.5, 0.4953], ["Si", 0.8333, 0.8333, 0.4953], ["Si", 0.6667, 1.0, 0.4953], ["Si", 0.8333, 0.3333, 0.4953], ["Si", 0.0, 0.6667, 0.4953], ["Si", 0.0, 0.1667, 0.4953], ["C", 0.1667, 0.6667, 0.4814], ["C", 0.3333, 0.0, 0.4814], ["C", 0.1667, 0.1667, 0.4814], ["C", 0.3333, 0.5, 0.4814], ["C", 0.5, 0.8333, 0.4814], ["C", 0.5, 0.3333, 0.4814], ["C", 0.6667, 0.6667, 0.4814], ["C", 0.8333, 0.0, 0.4814], ["C", 0.6667, 0.1667, 0.4814], ["C", 0.8333, 0.5, 0.4814], ["C", 0.0, 0.8333, 0.4814], ["C", 0.0, 0.3333, 0.4814], ["Si", 0.1667, 0.6667, 0.4396], ["Si", 0.3333, 0.0, 0.4396], ["Si", 0.1667, 0.1667, 0.4396], ["Si", 0.3333, 0.5, 0.4396], ["Si", 0.5, 0.8333, 0.4396], ["Si", 0.5, 0.3333, 0.4396], ["Si", 0.6667, 0.6667, 0.4396], ["Si", 0.8333, 0.0, 0.4396], ["Si", 0.6667, 0.1667, 0.4396], ["Si", 0.8333, 0.5, 0.4396], ["Si", 0.0, 0.8333, 0.4396], ["Si", 0.0, 0.3333, 0.4396], ["C", 1.0, 0.5, 0.4258], ["C", 0.1667, 0.8333, 0.4258], ["C", 0.0, 0.0, 0.4258], ["C", 0.1667, 0.3333, 0.4258], ["C", 0.3333, 0.6667, 0.4258], ["C", 0.3333, 0.1667, 0.4258], ["C", 0.5, 0.5, 0.4258], ["C", 0.6667, 0.8333, 0.4258], ["C", 0.5, 1.0, 0.4258], ["C", 0.6667, 0.3333, 0.4258], ["C", 0.8333, 0.6667, 0.4258], ["C", 0.8333, 0.1667, 0.4258], ["Si", 1.0, 0.5, 0.3838], ["Si", 0.1667, 0.8333, 0.3838], ["Si", 0.0, 0.0, 0.3838], ["Si", 0.1667, 0.3333, 0.3838], ["Si", 0.3333, 0.6667, 0.3838], ["Si", 0.3333, 0.1667, 0.3838], ["Si", 0.5, 0.5, 0.3838], ["Si", 0.6667, 0.8333, 0.3838], ["Si", 0.5, 1.0, 0.3838], ["Si", 0.6667, 0.3333, 0.3838], ["Si", 0.8333, 0.6667, 0.3838], ["Si", 0.8333, 0.1667, 0.3838], ["C", 0.1667, 0.6667, 0.3699], ["C", 0.3333, 0.0, 0.3699], ["C", 0.1667, 0.1667, 0.3699], ["C", 0.3333, 0.5, 0.3699], ["C", 0.5, 0.8333, 0.3699], ["C", 0.5, 0.3333, 0.3699], ["C", 0.6667, 0.6667, 0.3699], ["C", 0.8333, 0.0, 0.3699], ["C", 0.6667, 0.1667, 0.3699], ["C", 0.8333, 0.5, 0.3699], ["C", 0.0, 0.8333, 0.3699], ["C", 0.0, 0.3333, 0.3699], ["H", 0.1667, 0.6667, 0.3462], ["H", 0.3333, 0.0, 0.3462], ["H", 0.1667, 0.1667, 0.3462], ["H", 0.3333, 0.5, 0.3462], ["H", 0.5, 0.8333, 0.3462], ["H", 0.5, 0.3333, 0.3462], ["H", 0.6667, 0.6667, 0.3462], ["H", 0.8333, 0.0, 0.3462], ["H", 0.6667, 0.1667, 0.3462], ["H", 0.8333, 0.5, 0.3462], ["H", 0.0, 0.8333, 0.3462], ["H", 0.0, 0.3333, 0.3462], ["Si", 0.9996, 0.5011, 0.9989], ["Si", 0.1691, 0.8361, 0.0011], ["Si", 1.0, 0.9982, 0.9977], ["Si", 0.1683, 0.3354, 0.9973], ["Si", 0.3336, 0.6689, 0.0002], ["Si", 0.3346, 0.1673, 0.0005], ["Si", 0.5041, 0.4972, 0.0012], ["Si", 0.6621, 0.8269, 0.9993], ["Si", 0.502, 0.0003, 0.0026], ["Si", 0.6668, 0.332, 0.003], ["Si", 0.8333, 0.663, 0.9982], ["Si", 0.8323, 0.1656, 0.0007], ["C", 0.1661, 0.6664, 0.0137], ["C", 0.3355, 0.0018, 0.0148], ["C", 0.1662, 0.167, 0.0124], ["C", 0.3355, 0.5013, 0.0125], ["C", 0.4999, 0.8328, 0.0145], ["C", 0.4998, 0.331, 0.0156], ["C", 0.6691, 0.6657, 0.0137], ["C", 0.8323, 0.9972, 0.0125], ["C", 0.6675, 0.1655, 0.0153], ["C", 0.8342, 0.4994, 0.0141], ["C", 0.9997, 0.8323, 0.0128], ["C", 0.0011, 0.334, 0.0126], ["Si", 0.1662, 0.6662, 0.0556], ["Si", 0.3336, 0.0006, 0.0563], ["Si", 0.1662, 0.1667, 0.0549], ["Si", 0.3334, 0.5001, 0.0552], ["Si", 0.5, 0.8329, 0.0561], ["Si", 0.4996, 0.3328, 0.0565], ["Si", 0.6677, 0.6667, 0.0555], ["Si", 0.8333, 0.9992, 0.055], ["Si", 0.6667, 0.1662, 0.0566], ["Si", 0.8339, 0.5004, 0.0558], ["Si", 0.9995, 0.833, 0.0551], ["Si", 0.0004, 0.3336, 0.0551], ["C", 0.1667, 0.5, 0.0696], ["C", 0.3333, 0.8333, 0.0696], ["C", 0.1667, 1.0, 0.0696], ["C", 0.3333, 0.3333, 0.0696], ["C", 0.5, 0.6667, 0.0696], ["C", 0.5, 0.1667, 0.0696], ["C", 0.6667, 0.5, 0.0696], ["C", 0.8333, 0.8333, 0.0696], ["C", 0.6667, 1.0, 0.0696], ["C", 0.8333, 0.3333, 0.0696], ["C", 0.0, 0.6667, 0.0696], ["C", 0.0, 0.1667, 0.0696], ["Si", 0.1667, 0.5, 0.1115], ["Si", 0.3333, 0.8333, 0.1115], ["Si", 0.1667, 1.0, 0.1115], ["Si", 0.3333, 0.3333, 0.1115], ["Si", 0.5, 0.6667, 0.1115], ["Si", 0.5, 0.1667, 0.1115], ["Si", 0.6667, 0.5, 0.1115], ["Si", 0.8333, 0.8333, 0.1115], ["Si", 0.6667, 1.0, 0.1115], ["Si", 0.8333, 0.3333, 0.1115], ["Si", 0.0, 0.6667, 0.1115], ["Si", 0.0, 0.1667, 0.1115], ["C", 0.1667, 0.6667, 0.1255], ["C", 0.3333, 0.0, 0.1255], ["C", 0.1667, 0.1667, 0.1255], ["C", 0.3333, 0.5, 0.1255], ["C", 0.5, 0.8333, 0.1255], ["C", 0.5, 0.3333, 0.1255], ["C", 0.6667, 0.6667, 0.1255], ["C", 0.8333, 0.0, 0.1255], ["C", 0.6667, 0.1667, 0.1255], ["C", 0.8333, 0.5, 0.1255], ["C", 0.0, 0.8333, 0.1255], ["C", 0.0, 0.3333, 0.1255], ["Si", 0.1667, 0.6667, 0.1673], ["Si", 0.3333, 0.0, 0.1673], ["Si", 0.1667, 0.1667, 0.1673], ["Si", 0.3333, 0.5, 0.1673], ["Si", 0.5, 0.8333, 0.1673], ["Si", 0.5, 0.3333, 0.1673], ["Si", 0.6667, 0.6667, 0.1673], ["Si", 0.8333, 0.0, 0.1673], ["Si", 0.6667, 0.1667, 0.1673], ["Si", 0.8333, 0.5, 0.1673], ["Si", 0.0, 0.8333, 0.1673], ["Si", 0.0, 0.3333, 0.1673], ["C", 1.0, 0.5, 0.1811], ["C", 0.1667, 0.8333, 0.1811], ["C", 0.0, 0.0, 0.1811], ["C", 0.1667, 0.3333, 0.1811], ["C", 0.3333, 0.6667, 0.1811], ["C", 0.3333, 0.1667, 0.1811], ["C", 0.5, 0.5, 0.1811], ["C", 0.6667, 0.8333, 0.1811], ["C", 0.5, 1.0, 0.1811], ["C", 0.6667, 0.3333, 0.1811], ["C", 0.8333, 0.6667, 0.1811], ["C", 0.8333, 0.1667, 0.1811], ["Si", 1.0, 0.5, 0.223], ["Si", 0.1667, 0.8333, 0.223], ["Si", 0.0, 0.0, 0.223], ["Si", 0.1667, 0.3333, 0.223], ["Si", 0.3333, 0.6667, 0.223], ["Si", 0.3333, 0.1667, 0.223], ["Si", 0.5, 0.5, 0.223], ["Si", 0.6667, 0.8333, 0.223], ["Si", 0.5, 1.0, 0.223], ["Si", 0.6667, 0.3333, 0.223], ["Si", 0.8333, 0.6667, 0.223], ["Si", 0.8333, 0.1667, 0.223], ["C", 0.1667, 0.6667, 0.237], ["C", 0.3333, 0.0, 0.237], ["C", 0.1667, 0.1667, 0.237], ["C", 0.3333, 0.5, 0.237], ["C", 0.5, 0.8333, 0.237], ["C", 0.5, 0.3333, 0.237], ["C", 0.6667, 0.6667, 0.237], ["C", 0.8333, 0.0, 0.237], ["C", 0.6667, 0.1667, 0.237], ["C", 0.8333, 0.5, 0.237], ["C", 0.0, 0.8333, 0.237], ["C", 0.0, 0.3333, 0.237], ["H", 0.1667, 0.6667, 0.2607], ["H", 0.3333, 0.0, 0.2607], ["H", 0.1667, 0.1667, 0.2607], ["H", 0.3333, 0.5, 0.2607], ["H", 0.5, 0.8333, 0.2607], ["H", 0.5, 0.3333, 0.2607], ["H", 0.6667, 0.6667, 0.2607], ["H", 0.8333, 0.0, 0.2607], ["H", 0.6667, 0.1667, 0.2607], ["H", 0.8333, 0.5, 0.2607], ["H", 0.0, 0.8333, 0.2607], ["H", 0.0, 0.3333, 0.2607], ["Al", 0.4222, 0.5783, 0.7649], ["O", 0.8208, 0.6729, 0.643], ["O", 0.2797, 0.1845, 0.8762], ["O", 0.3344, 0.1524, 0.6411], ["O", 0.547, 0.209, 0.9204], ["Al", 0.6576, 0.3887, 0.8366], ["Al", 0.1698, 0.7185, 0.8948], ["O", 0.1964, 0.8548, 0.9651], ["O", 0.5757, 0.0584, 0.7619], ["O", 0.6558, 0.7362, 0.8998], ["O", 0.4424, 0.3806, 0.9155], ["O", 0.0319, 0.8044, 0.8109], ["Al", 0.9505, 0.9006, 0.8264], ["O", 0.4916, 0.7353, 0.7875], ["O", 0.7102, 0.1364, 0.7073], ["La", 0.0102, 0.3359, 0.9248], ["La", 0.2645, 0.9888, 0.7325], ["O", 0.3575, 0.4373, 0.7923], ["O", 0.3788, 0.0169, 0.8208], ["O", 0.6502, 0.4815, 0.8725], ["O", 0.2055, 0.5728, 0.9008], ["O", 0.4742, 0.3693, 0.8343], ["La", 0.7978, 0.9464, 0.9266], ["La", 0.3005, 0.7836, 0.8064], ["O", 0.3841, 0.4908, 0.8702], ["Al", 0.3161, 0.0013, 0.6636], ["O", 0.6292, 0.2598, 0.8058], ["O", 0.4274, 0.2099, 0.7586], ["O", 0.3225, 0.8676, 0.9116], ["O", 0.3241, 0.6757, 0.6448], ["O", 0.9814, 0.9873, 0.6422], ["Al", 0.4404, 0.3596, 0.8763], ["Al", 0.6958, 0.2737, 0.8955], ["Al", 0.9634, 0.1295, 0.6653], ["O", 0.7177, 0.6811, 0.6895], ["Al", 0.6916, 0.6651, 0.868], ["O", 0.6887, 0.3769, 0.6456], ["Al", 0.6345, 0.8303, 0.8124], ["O", 0.8429, 0.4299, 0.9125], ["O", 0.1689, 0.3481, 0.9613], ["Al", 0.9152, 0.5837, 0.9373], ["O", 0.743, 0.1459, 0.912], ["Al", 0.5124, 0.3863, 0.734], ["O", 0.017, 0.0748, 0.9027], ["O", 0.1158, 0.622, 0.6965], ["Al", 0.4225, 0.5227, 0.828], ["O", 0.6409, 0.8075, 0.9634], ["O", 0.1021, 0.0629, 0.7683], ["Al", 0.9122, 0.956, 0.7661], ["Al", 0.1688, 0.6701, 0.6604], ["Al", 0.8205, 0.8288, 0.6626], ["O", 0.505, 1.0, 0.9644], ["Al", 0.5972, 0.228, 0.7676], ["O", 0.157, 0.746, 0.7581], ["Al", 0.693, 0.0313, 0.7394], ["O", 0.0625, 0.0787, 0.8359], ["O", 0.685, 0.3981, 0.7493], ["O", 0.9963, 0.5089, 0.9623], ["O", 0.5599, 0.3943, 0.6956], ["O", 0.6532, 0.3134, 0.9666], ["Al", 0.1481, 0.6099, 0.7338], ["O", 0.5127, 0.4768, 0.9656], ["Al", 0.9663, 0.6807, 0.8415], ["La", 0.1851, 0.0181, 0.9245], ["Al", 0.1078, 0.1665, 0.8701], ["O", 0.6735, 0.8258, 0.6414], ["Al", 0.2208, 0.4977, 0.8666], ["O", 0.036, 0.2638, 0.6951], ["La", 0.8679, 0.3576, 0.689], ["O", 0.2817, 0.5787, 0.832], ["O", 0.8182, 0.8913, 0.8017], ["O", 0.8773, 0.7741, 0.8569], ["La", 0.5796, 0.9232, 0.678], ["O", 0.0851, 0.3188, 0.8724], ["O", 0.3378, 0.6916, 0.9635], ["O", 0.3606, 0.9176, 0.6936], ["O", 0.1294, 0.2839, 0.6424], ["O", 0.6412, 0.2342, 0.8587], ["O", 0.8106, 0.1637, 0.9643], ["O", 0.3212, 0.3348, 0.7278], ["La", 0.31, 0.311, 0.6774], ["O", 0.8338, 0.1627, 0.6449], ["La", 0.099, 0.2915, 0.7449], ["O", 0.1779, 0.8326, 0.6435], ["Al", 0.3422, 0.8473, 0.9488], ["O", 0.477, 0.0104, 0.6424], ["O", 0.8613, 0.0805, 0.7552], ["Al", 0.5039, 0.3204, 0.9453], ["O", 0.2731, 0.563, 0.746], ["O", 0.6187, 0.8479, 0.7272], ["O", 0.0333, 0.7286, 0.9146], ["O", 0.5064, 0.4972, 0.6436], ["O", 0.5972, 0.9559, 0.8283], ["Al", 0.6526, 0.1605, 0.946], ["Al", 0.6937, 0.7335, 0.7253], ["O", 0.8462, 0.971, 0.6865], ["La", 0.4461, 0.5903, 0.9277], ["O", 0.6006, 0.6786, 0.8355], ["Al", 0.656, 0.5154, 0.6655], ["O", 0.8308, 0.5258, 0.8238], ["O", 0.9776, 0.4547, 0.7425], ["O", 0.3477, 0.1743, 0.9639], ["O", 0.1229, 0.6988, 0.8572], ["O", 0.8541, 0.7916, 0.7469], ["O", 0.2272, 0.0633, 0.6903], ["Al", 0.5668, 0.1006, 0.8288], ["O", 0.9992, 0.994, 0.9614], ["La", 0.2922, 0.1742, 0.8052], ["La", 0.8869, 0.5976, 0.7693], ["O", 0.5638, 0.5732, 0.745], ["O", 0.0159, 0.518, 0.6432], ["O", 0.8338, 0.6485, 0.9622]]}, "definitions": "The barrier for holes is the channel's valence edge less the insulator's, and that for electrons is the insulator's conduction edge less the channel's. By our own rule, the glass's valence edge passes over one filled level for every 20 anions, which in oxides usually puts it 0.2 to 0.7 eV under the highest, and with nitrogen can put it further. Its conduction edge passes over up to as many empty levels that are spread over fewer than ten atoms.", "run_times": ["r²SCAN and HSE06 on the channel's crystal (8 atoms): 8 s on 16 vCPUs (Intel Xeon).", "melt, quench and vibrations of the glass with PET-MAD, 6 runs (110 atoms): 1,191 to 2,491 s each on 4 vCPUs (AMD EPYC, Intel Xeon).", "r²SCAN relaxation of the glass in the DFT code, 6 runs (110 atoms): 117 to 290 s each on 16 vCPUs (AMD EPYC).", "levels of the glass in the DFT code, once with HSE06 and twice with dielectric-dependent PBE0, 6 runs (110 atoms): 220 to 383 s each on 16 vCPUs (AMD EPYC, Intel Xeon).", "melt and quench of the insulator on the channel with PET-MAD, 10 runs (280 atoms): 1,206 to 1,524 s each on 16 vCPUs (AMD EPYC, Intel Xeon).", "r²SCAN relaxation of the stack in the DFT code, 10 runs (376 atoms): 154 to 512 s each on 16 vCPUs (AMD EPYC, Intel Xeon)."]}